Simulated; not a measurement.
{"formula": "LaAuIn", "space_group": "P-62m", "property": "shifts of the vibrations at Γ with pressure", "method": {"name": "harmonic modes at Γ, from force constants by perturbation theory in r²SCAN, in cells with 2% less and more volume, with the shape and atoms relaxed", "program": "The DFT code, with our own scripts for the modes and their slopes", "known_error": "In our only test on a metal, Sb, the slope was nearly twice the measured one, while in 14 insulators without moments, half of 62 measured slopes, all under 10 cm⁻¹ per GPa, were met within 0.4."}, "notes": ["A Grüneisen parameter is −d ln ν/d ln V, and a slope is that times the frequency over the bulk modulus, both at zero pressure and 0 K.", "In our tests, two codes' Grüneisen parameters differed by up to 0.15 for lines above 170 cm⁻¹, and mostly by up to 0.4 for those from 90 to 150, and none under 90 was compared. For a line near 90 cm⁻¹ that pressure softens fast, they were −5.9 and −4.4.", "In our tests on 20 non-magnetic metals in r²SCAN, 1.5 times the k-points along each axis changed the highest line's Grüneisen parameter by 3% or less in 18, and by 10 and 14% in the other two.", "The k-points can move a metal's low modes far: in our tests a denser mesh raised one by half in one metal, and made a large imaginary one real in another.", "The values leave out spin–orbit coupling."], "caution": "Some of these results are doubtful; see the notes after them.", "structure": {"cell": {"a": 7.835, "c": 4.305}, "sites": [["La", "3f", 0.4143, 0, 0], ["Au", "1a", 0, 0, 0], ["Au", "2d", "1/3", "2/3", 0.5], ["In", "3g", 0.7546, 0, 0.5]], "relaxed_in": "r²SCAN", "starting_structure": "a measured one from the Crystallography Open Database"}, "values": {"highest_mode_slope_cm-1_per_GPa": 3.1, "highest_mode_gruneisen_parameter": 1.6, "least_gruneisen_parameter_of_modes_from_50_cm-1": 1.6, "modes": [{"frequency_cm-1": 59, "symmetry": "E′", "allowed_in": "Raman and infrared", "gruneisen_parameter": 2.2, "slope_cm-1_per_GPa": 1.7, "kinetic_energy_and_motion": "Au 79%"}, {"frequency_cm-1": 64, "symmetry": "A2″", "allowed_in": "infrared", "gruneisen_parameter": 2.1, "slope_cm-1_per_GPa": 1.8, "kinetic_energy_and_motion": "Au 80%, In 19%"}, {"frequency_cm-1": 70, "symmetry": "E′", "allowed_in": "Raman and infrared", "gruneisen_parameter": 1.9, "slope_cm-1_per_GPa": 1.7, "kinetic_energy_and_motion": "Au 83%"}, {"frequency_cm-1": 72, "symmetry": "A1″", "allowed_in": "neither Raman nor infrared", "gruneisen_parameter": 2.6, "slope_cm-1_per_GPa": 2.4, "kinetic_energy_and_motion": "Au 100%"}, {"frequency_cm-1": 81, "symmetry": "E″", "allowed_in": "Raman", "gruneisen_parameter": 2.6, "slope_cm-1_per_GPa": 2.7, "kinetic_energy_and_motion": "La 92%"}, {"frequency_cm-1": 82, "symmetry": "A1′", "allowed_in": "Raman", "gruneisen_parameter": 2.1, "slope_cm-1_per_GPa": 2.3, "kinetic_energy_and_motion": "La 76%, In 24%"}, {"frequency_cm-1": 84, "symmetry": "A2′", "allowed_in": "neither Raman nor infrared", "gruneisen_parameter": 1.8, "slope_cm-1_per_GPa": 1.9, "kinetic_energy_and_motion": "In 75%, La 25%"}, {"frequency_cm-1": 94, "symmetry": "E′", "allowed_in": "Raman and infrared", "gruneisen_parameter": 2.4, "slope_cm-1_per_GPa": 2.9, "kinetic_energy_and_motion": "Au 55%, La 29%, In 16%"}, {"frequency_cm-1": 99, "symmetry": "E′", "allowed_in": "Raman and infrared", "gruneisen_parameter": 2.0, "slope_cm-1_per_GPa": 2.6, "kinetic_energy_and_motion": "La 63%, In 23%"}, {"frequency_cm-1": 102, "symmetry": "A2″", "allowed_in": "infrared", "gruneisen_parameter": 2.6, "slope_cm-1_per_GPa": 3.5, "kinetic_energy_and_motion": "La 56%, Au 44%"}, {"frequency_cm-1": 104, "symmetry": "E″", "allowed_in": "Raman", "gruneisen_parameter": 2.1, "slope_cm-1_per_GPa": 2.9, "kinetic_energy_and_motion": "In 92%"}, {"frequency_cm-1": 117, "symmetry": "E′", "allowed_in": "Raman and infrared", "gruneisen_parameter": 2.4, "slope_cm-1_per_GPa": 3.7, "kinetic_energy_and_motion": "In 72%, Au 20%"}, {"frequency_cm-1": 128, "symmetry": "E′", "allowed_in": "Raman and infrared", "gruneisen_parameter": 2.1, "slope_cm-1_per_GPa": 3.5, "kinetic_energy_and_motion": "La 55%, In 41%"}, {"frequency_cm-1": 136, "symmetry": "A1′", "allowed_in": "Raman", "gruneisen_parameter": 2.3, "slope_cm-1_per_GPa": 4.0, "kinetic_energy_and_motion": "In 76%, La 24%"}, {"frequency_cm-1": 140, "symmetry": "A2″", "allowed_in": "infrared", "gruneisen_parameter": 2.1, "slope_cm-1_per_GPa": 3.8, "kinetic_energy_and_motion": "In 55%, Au 33%"}, {"frequency_cm-1": 143, "symmetry": "A2′", "allowed_in": "neither Raman nor infrared", "gruneisen_parameter": 1.6, "slope_cm-1_per_GPa": 3.1, "kinetic_energy_and_motion": "La 75%, In 25%"}], "bulk_modulus_GPa": 77, "percent_change_of_axes_for_1_percent_of_volume": {"a": 0.4, "c": 0.2}}, "ground_state": {"method": "r²SCAN", "program": "dft", "energy_above_hull_meV_per_atom": 0, "magnetic_order": "none"}, "notes_on_the_results": {"notes": ["If it's really a metal, free electrons largely hide the infrared lines.", "A separate calculation of its harmonic spectrum, by frozen waves, found no imaginary mode at its own wavevectors.", "The remaining notes are on the crystal's structure and ground state.", "Learned potentials relaxed some other structures of this formula and put them higher, and DFT didn't calculate them, so one may still be lower."]}, "run_times": {"this_property": ["r²SCAN relaxation in a fixed cell, 5 runs (9 atoms, 588 k-points, 2 steps): 17 to 18 s each on 16 vCPUs (AMD EPYC), summing to 86 s.", "r²SCAN DFPT Γ-point phonons with their ground state, 3 runs (9 atoms, 588 k-points): 16 to 21 min each on 16 vCPUs, summing to 52 min.", "Together these used 14 vCPU-hours."]}}